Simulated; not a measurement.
{"material": "amorphous Hf₁O₁.₂₂N₀.₅₂ on GaN", "family": "amorphous insulators on GaN and silicon carbide", "design": {"channel": "GaN", "host": "Hf", "guest": null, "share": 0.4, "nitrogen": 0.3}, "what": "one cell of amorphous Hf₁O₁.₂₂N₀.₅₂", "formula": "Hf38N20O46", "method": "Quenched from the melt with the learned potential PET-MAD, which also gave the vibrations, and relaxed with its cell in r²SCAN (our DFT code). The gap with vibrations is from one snapshot, so its difference from the gap at rest is noisy. A gap is at Γ. It passes over one filled level for every 20 anions, and up to as many empty ones that are spread over fewer than ten atoms. The optical permittivity is from r²SCAN in VASP.", "check_against_measurements": {"summary": "Barriers for holes were compared with 18 photoemission values from three groups, mostly of simple oxides on GaN. A change of insulator within one group's values was 0.63 eV off, against 1.03 eV for predicting no change, but among the metal oxides alone it was hardly better than predicting no change. Barriers for electrons failed the same check (1.6 eV off, no better than no change), and oxynitrides, the interface's own dipole and the other properties are unchecked.", "properties": {"barrier for holes": {"bar": "missed, with an error in a change of 0.63 eV, where 0.5 was allowed and predicting no change gives 1.03", "least_change_taken_as_resolved": "0.65 eV"}}, "failed": {"barrier for electrons": "an error in a change of 1.63 eV, against a bar of 0.50 and 1.60 for predicting no change"}}, "caveats": ["The hybrid's gaps of these glasses can miss those of real films by about 2 eV either way. Silica's is 9.9 eV against a measured 8.9 (Afanas'ev and Stesmans, 2000), and MgO's barriers on GaN are 2.3 eV for holes and 0.1 for electrons, against a measured 1.2 and 2.8 (Supardan and colleagues, 2019)."], "caution": "Some of these results are doubtful; see the notes after them.", "quench_ps": 13.8, "partly_crystallised": false, "density_g_cm3": 9.965, "optical_permittivity_zz": 5.408, "gap_ev": {"r2scan": 3.451, "hse06": 4.291, "dielectric_dependent_pbe0": 4.513, "dielectric_dependent_pbe0_with_vibrations": 4.145}, "cations": {"Hf": {"anions_around": 6.289, "median_bond_angstrom": 2.137}}, "largest_force_left_ev_angstrom": 0.047, "structure_from_learned_potential": {"lattice_angstrom": [[10.926, 0.0, 0.0], [0.0, 10.926, 0.0], [0.0, 0.0, 10.926]], "sites_fractional": [["Hf", 0.3603, 0.995, 0.0244], ["Hf", 0.1509, 0.2159, 0.0722], ["O", 0.5164, 0.15, 0.3295], ["O", 0.011, 0.4482, 0.712], ["O", 0.6286, 0.7235, 0.0593], ["O", 0.1396, 0.6234, 0.7916], ["N", 0.6853, 0.4749, 0.1621], ["Hf", 0.7613, 0.9278, 0.474], ["O", 0.9762, 0.9991, 0.2338], ["Hf", 0.5786, 0.3333, 0.3067], ["Hf", 0.8622, 0.3975, 0.1387], ["O", 0.5241, 0.9785, 0.1136], ["Hf", 0.0572, 0.6195, 0.6188], ["Hf", 0.2882, 0.7287, 0.2194], ["Hf", 0.1862, 0.7551, 0.9145], ["Hf", 0.1021, 0.9213, 0.36], ["O", 0.6904, 0.2358, 0.1863], ["O", 0.9706, 0.2257, 0.1372], ["O", 0.934, 0.7433, 0.6823], ["N", 0.9526, 0.4931, 0.9643], ["O", 0.1232, 0.1172, 0.3726], ["Hf", 0.8534, 0.6577, 0.0064], ["Hf", 0.1101, 0.0778, 0.845], ["N", 0.4272, 0.6084, 0.1135], ["Hf", 0.7643, 0.1511, 0.8983], ["O", 0.4794, 0.306, 0.6736], ["N", 0.1989, 0.9074, 0.8023], ["Hf", 0.4415, 0.8855, 0.4089], ["Hf", 0.783, 0.1981, 0.5762], ["O", 0.3502, 0.0706, 0.4731], ["O", 0.9149, 0.8505, 0.4149], ["N", 0.4292, 0.7173, 0.3425], ["O", 0.3598, 0.6857, 0.8612], ["O", 0.2368, 0.6338, 0.5594], ["Hf", 0.8019, 0.4789, 0.455], ["O", 0.5011, 0.4978, 0.3395], ["Hf", 0.5843, 0.458, 0.6991], ["Hf", 0.3115, 0.4592, 0.1285], ["O", 0.4002, 0.3162, 0.4206], ["O", 0.4483, 0.5294, 0.5913], ["N", 0.7894, 0.7937, 0.8859], ["N", 0.7668, 0.5121, 0.6419], ["Hf", 0.9147, 0.7004, 0.3047], ["Hf", 0.8451, 0.4241, 0.82], ["O", 0.1435, 0.8865, 0.5298], ["N", 0.6652, 0.3231, 0.481], ["O", 0.7875, 0.3169, 0.9802], ["Hf", 0.7411, 0.6768, 0.7338], ["O", 0.7052, 0.8416, 0.6343], ["O", 0.8621, 0.0255, 0.6064], ["N", 0.7679, 0.2611, 0.7475], ["O", 0.2952, 0.1319, 0.9152], ["O", 0.6266, 0.0673, 0.5704], ["Hf", 0.3773, 0.2799, 0.8288], ["O", 0.9542, 0.5564, 0.1917], ["Hf", 0.8693, 0.9113, 0.7521], ["Hf", 0.1065, 0.3052, 0.6225], ["O", 0.7421, 0.6279, 0.3617], ["N", 0.4211, 0.8529, 0.6005], ["N", 0.7223, 0.5504, 0.8856], ["Hf", 0.2885, 0.1922, 0.3234], ["N", 0.558, 0.6555, 0.7444], ["N", 0.9042, 0.362, 0.3244], ["Hf", 0.3385, 0.5046, 0.4463], ["O", 0.117, 0.0292, 0.0356], ["O", 0.4871, 0.914, 0.8887], ["O", 0.7936, 0.0946, 0.3765], ["O", 0.2834, 0.9064, 0.3019], ["O", 0.2386, 0.5547, 0.2857], ["Hf", 0.4871, 0.186, 0.5357], ["Hf", 0.5443, 0.9511, 0.7102], ["Hf", 0.2558, 0.9827, 0.6336], ["Hf", 0.9472, 0.9397, 0.0614], ["O", 0.4582, 0.3374, 0.1489], ["N", 0.9283, 0.0325, 0.8808], ["O", 0.196, 0.5752, 0.0259], ["O", 0.6964, 0.9961, 0.816], ["N", 0.973, 0.5761, 0.4528], ["N", 0.1797, 0.3962, 0.4811], ["O", 0.3045, 0.118, 0.1577], ["O", 0.2419, 0.3726, 0.7509], ["N", 0.6203, 0.9086, 0.353], ["Hf", 0.6005, 0.3494, 0.0286], ["Hf", 0.5751, 0.6323, 0.2356], ["Hf", 0.5188, 0.6151, 0.9358], ["Hf", 0.3809, 0.6856, 0.678], ["N", 0.1874, 0.3266, 0.2256], ["O", 0.582, 0.1871, 0.9407], ["O", 0.9491, 0.2535, 0.5292], ["O", 0.2857, 0.8321, 0.0599], ["N", 0.497, 0.4297, 0.8844], ["O", 0.0985, 0.7588, 0.2705], ["Hf", 0.6469, 0.0565, 0.2344], ["Hf", 0.074, 0.4541, 0.3364], ["N", 0.1563, 0.134, 0.6726], ["O", 0.4236, 0.0892, 0.7004], ["Hf", 0.648, 0.89, 0.9831], ["O", 0.7615, 0.0132, 0.0701], ["Hf", 0.1262, 0.4598, 0.8916], ["Hf", 0.9527, 0.1766, 0.3184], ["O", 0.0703, 0.2611, 0.9048], ["O", 0.0148, 0.7775, 0.9868], ["O", 0.2649, 0.3522, 0.9847], ["O", 0.8494, 0.7858, 0.1509]]}, "structure_after_r2scan": {"lattice_angstrom": [[10.623, 0.259, 0.121], [0.259, 11.125, 0.234], [0.121, 0.234, 11.008]], "sites_fractional": [["Hf", 0.3485, 0.9919, 0.0349], ["Hf", 0.1542, 0.2204, 0.0649], ["O", 0.5109, 0.1525, 0.3295], ["O", 0.0215, 0.4672, 0.7172], ["O", 0.6343, 0.7162, 0.0632], ["O", 0.1754, 0.6307, 0.771], ["N", 0.6802, 0.4609, 0.1629], ["Hf", 0.7616, 0.9388, 0.4831], ["O", 0.9664, 0.001, 0.2285], ["Hf", 0.5852, 0.328, 0.316], ["Hf", 0.8678, 0.4019, 0.1325], ["O", 0.5168, 0.972, 0.1251], ["Hf", 0.0594, 0.6242, 0.609], ["Hf", 0.2906, 0.7257, 0.218], ["Hf", 0.1943, 0.7573, 0.9078], ["Hf", 0.0971, 0.9199, 0.3523], ["O", 0.6949, 0.225, 0.1917], ["O", 0.9697, 0.2285, 0.1262], ["O", 0.9386, 0.7449, 0.6822], ["N", 0.9642, 0.4872, 0.966], ["O", 0.1157, 0.1165, 0.3608], ["Hf", 0.8629, 0.6608, 0.0078], ["Hf", 0.1083, 0.085, 0.8426], ["N", 0.4274, 0.6057, 0.1123], ["Hf", 0.7554, 0.1512, 0.8987], ["O", 0.4883, 0.2904, 0.6832], ["N", 0.1861, 0.9119, 0.7976], ["Hf", 0.4374, 0.8755, 0.4106], ["Hf", 0.7848, 0.2027, 0.5891], ["O", 0.3438, 0.0682, 0.4692], ["O", 0.9101, 0.8479, 0.4128], ["N", 0.4351, 0.7137, 0.3392], ["O", 0.3753, 0.7001, 0.8612], ["O", 0.239, 0.6359, 0.5411], ["Hf", 0.8117, 0.4698, 0.4655], ["O", 0.504, 0.4917, 0.3412], ["Hf", 0.5927, 0.4441, 0.6907], ["Hf", 0.3085, 0.4633, 0.1237], ["O", 0.4032, 0.3136, 0.4247], ["O", 0.4455, 0.5168, 0.5936], ["N", 0.78, 0.7953, 0.8825], ["N", 0.7758, 0.5119, 0.6462], ["Hf", 0.9067, 0.702, 0.3049], ["Hf", 0.8535, 0.4216, 0.8263], ["O", 0.1391, 0.887, 0.5222], ["N", 0.6669, 0.3311, 0.4917], ["O", 0.7872, 0.3133, 0.9818], ["Hf", 0.7428, 0.6742, 0.7303], ["O", 0.705, 0.8467, 0.642], ["O", 0.8667, 0.0284, 0.6141], ["N", 0.7514, 0.2725, 0.7539], ["O", 0.2943, 0.1326, 0.9176], ["O", 0.6255, 0.0696, 0.5797], ["Hf", 0.395, 0.2762, 0.8433], ["O", 0.9367, 0.5679, 0.1806], ["Hf", 0.8736, 0.9101, 0.761], ["Hf", 0.1111, 0.3123, 0.6325], ["O", 0.7403, 0.6182, 0.3583], ["N", 0.4171, 0.8459, 0.6039], ["N", 0.7405, 0.5614, 0.8909], ["Hf", 0.2917, 0.1975, 0.3209], ["N", 0.56, 0.6397, 0.7355], ["N", 0.9093, 0.3608, 0.3195], ["Hf", 0.3424, 0.5014, 0.4466], ["O", 0.1238, 0.0298, 0.0356], ["O", 0.4828, 0.9171, 0.8986], ["O", 0.7931, 0.1005, 0.3868], ["O", 0.2824, 0.9029, 0.2935], ["O", 0.238, 0.5524, 0.282], ["Hf", 0.4755, 0.1781, 0.5444], ["Hf", 0.5392, 0.944, 0.7165], ["Hf", 0.2435, 0.9801, 0.6264], ["Hf", 0.9481, 0.9399, 0.0611], ["O", 0.4529, 0.3359, 0.1621], ["N", 0.9253, 0.0339, 0.8847], ["O", 0.1993, 0.5778, 0.0104], ["O", 0.6894, 0.0044, 0.8187], ["N", 0.9774, 0.5768, 0.4471], ["N", 0.1835, 0.3876, 0.4787], ["O", 0.3023, 0.1221, 0.1593], ["O", 0.2519, 0.3653, 0.7496], ["N", 0.6195, 0.9146, 0.3661], ["Hf", 0.5983, 0.3444, 0.0408], ["Hf", 0.5799, 0.6222, 0.2332], ["Hf", 0.5315, 0.6114, 0.9325], ["Hf", 0.376, 0.6759, 0.6773], ["N", 0.1826, 0.3299, 0.216], ["O", 0.5642, 0.1907, 0.9483], ["O", 0.9323, 0.3022, 0.557], ["O", 0.2801, 0.8275, 0.056], ["N", 0.5052, 0.4301, 0.8891], ["O", 0.0947, 0.7621, 0.2639], ["Hf", 0.6391, 0.052, 0.2352], ["Hf", 0.0798, 0.4475, 0.3364], ["N", 0.1419, 0.1348, 0.6644], ["O", 0.4093, 0.0772, 0.696], ["Hf", 0.6477, 0.888, 0.9903], ["O", 0.7556, 0.0144, 0.0683], ["Hf", 0.1387, 0.4679, 0.8801], ["Hf", 0.9446, 0.1752, 0.3012], ["O", 0.0669, 0.2664, 0.8899], ["O", 0.0133, 0.7797, 0.9745], ["O", 0.2676, 0.3533, 0.9831], ["O", 0.846, 0.7947, 0.1453]]}, "notes_on_the_results": {"known_limit": "Against 12 measured cases on GaN and SiC, ten of this method's conduction edges were within about 0.8 eV, as often high as low. MgO's was about 3 eV too low, and that of an oxide of Al and Ti 1.5 eV too high. So a change in the barrier for electrons between insulators was no better than predicting none. "}, "run_times": ["r²SCAN and HSE06 on the channel's crystal in our DFT code (4 atoms): 11 s on 16 vCPUs (Intel Xeon).", "melt, quench and vibrations of the glass with PET-MAD, 6 runs (104 atoms): 945 to 2,884 s each on 4 vCPUs (AMD EPYC, Intel Xeon).", "r²SCAN relaxation of the glass in our DFT code, 6 runs (104 atoms): 218 to 362 s each on 16 vCPUs (AMD EPYC, Intel Xeon).", "levels of the glass in our DFT code, once with HSE06 and twice with dielectric-dependent PBE0, 6 runs (104 atoms): 527 to 971 s each on 16 vCPUs (AMD EPYC, Intel Xeon).", "melt and quench of the insulator on the channel with PET-MAD, 10 runs (285 atoms): 756 to 2,100 s each on 16 vCPUs (AMD EPYC, Intel Xeon).", "r²SCAN relaxation of the stack in our DFT code, 10 runs (375 atoms): 430 to 848 s each on 16 vCPUs (AMD EPYC, Intel Xeon)."]}